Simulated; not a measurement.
{"formula": "Rb2ThS3", "space_group": "C2/m", "property": "refractive index and optical absorption", "method": {"name": "r²SCAN+rVV10 by independent particles, moved to HSE06's gap, without excitons, local fields, phonons or spin–orbit coupling", "program": "dft", "known_error": "In our tests on 54 crystals with direct gaps over 1.2 eV, it missed the refractive index measured below the gap by 3% on average, while Abbe numbers were about a quarter too high, and absorption near the edge was often only half the measured."}, "notes": ["The onsets share the error of HSE06's gap. In our tests on 150 semiconductors to which it gave 1 to 4 eV, HSE06 missed the measured gap by 0.3 eV on average, and was up to about 1 eV too narrow in ionic ones.", "Coordinates of k are in the reciprocal axes of the conventional cell.", "The remaining notes are on the crystal's structure and ground state.", "The gap in r²SCAN+rVV10 is typically 20 to 30% too narrow, by our tests."], "structure": {"cell": {"a": 7.518, "b": 12.974, "c": 8.018, "beta": 108.35}, "sites": [["Rb", "2a", 0, 0, 0], ["Rb", "2d", 0, 0.5, 0.5], ["Rb", "4g", 0, 0.3479, 0], ["Th", "4h", 0, 0.1679, 0.5], ["S", "4i", 0.1908, 0, 0.7004], ["S", "8j", 0.2404, 0.1896, 0.2942]], "relaxed_in": "r²SCAN+rVV10", "starting_structure": "a calculated one from the Alexandria database"}, "values": {"refractive_index_at_long_wavelengths": 2.08, "electronic_permittivity": 4.31, "refractive_index_at_589_nm": 2.16, "refractive_index_at_589_nm_by_polarisation": {"perpendicular to the ab plane": 2.11, "along b": 2.19, "along a": 2.19}, "birefringence_at_long_wavelengths": 0.064, "birefringence_at_589_nm": 0.08, "abbe_number": 17, "onset_of_direct_absorption_at_1_per_μm_eV": 4.08, "onset_above_band_gap_eV": 0.25, "onset_of_direct_absorption_at_10_per_μm_eV": 4.23, "direct_absorption_at_589_nm_per_μm": 0, "efficiency_of_an_ideal_solar_cell_0.5_μm_thick_by_direct_absorption_percent": 0.0}, "ground_state": {"method": "r²SCAN+rVV10", "program": "dft", "energy_above_hull_meV_per_atom": 0, "magnetic_order": "none"}, "notes_on_the_results": {"notes": ["Every transition is moved up by 0.59 eV, which makes the least direct gap 3.97 eV, as in HSE06. The band gap in HSE06 is 3.83 eV, and without phonons nothing is absorbed between the two.", "The transition across r²SCAN+rVV10's least direct gap, at the zone-boundary point k = (0, 1, 0), is forbidden or nearly so: its Kane energy 2|p|²/m is under 0.01 eV. The first transition at that point whose mean Kane energy is 1 eV or more lies 0.19 eV higher.", "The polarisations' onsets lie close together: their spread, from where one reaches 1 per μm to where all do, is 0.03 eV.", "Up to 11 eV, the mean ε₂, smoothed by 0.1 eV, has peaks of 6.4 at 5.1 eV and 5.0 at 8.4 eV."]}, "run_times": {"this_property": ["HSE06 single point with band energies (12 atoms, 18 k-points, bands at 5 k-points): 18 s on 16 vCPUs (Intel Xeon).", "r²SCAN+rVV10 single point with independent-particle optics (12 atoms, 45 k-points, 137 bands, k·p interpolation between the k-points): 1.7 min on 4 vCPUs (Intel Xeon).", "r²SCAN+rVV10 single point with independent-particle optics (12 atoms, 45 k-points, 1 k-point for the optics, 52 empty bands): 59 s on 4 vCPUs (Intel Xeon).", "Together these used 15 vCPU-minutes."]}}